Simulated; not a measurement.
{"formula": "Sr5YS6", "space_group": "C2/m", "property": "plasma frequency and Fermi velocity", "method": {"name": "r²SCAN+rVV10", "program": "The DFT code and BoltzTraP2 26.3.1", "known_error": "In our tests on 28 metals, its plasma frequencies missed the measured ones by 13% in the median and were mostly too high, most of all in the magnets Fe and FeSn, at 1.7 and 2.6 times the measured."}, "notes": ["BoltzTraP2 interpolated the bands from 205 irreducible k-points. The sums over the Fermi surface are at 300 K, without spin–orbit coupling. The plasma frequency is Drude's, unscreened. All electrons are taken to have one mean free path λ, which isn't calculated. Correlations that make electrons heavier are left out."], "values": {"plasma_frequency_eV": 2.67, "rms_fermi_velocity_1e5_m_per_s": 5.85, "resistivity_times_mean_free_path_1e-16_ohm_m2": 41.1, "lowest_plasma_frequency_eV": 2.53, "highest_plasma_frequency_eV": 2.9, "resistivity_times_mean_free_path_along_best_axis_1e-16_ohm_m2": 35.1, "resistivity_times_mean_free_path_along_worst_axis_1e-16_ohm_m2": 45.1}, "structure": {"cell": {"a": 7.243, "b": 12.529, "c": 7.234, "beta": 109.52}, "sites": [["Sr", "2a", 0, 0, 0], ["Sr", "4g", 0, 0.3305, 0], ["Sr", "4h", 0, 0.1662, 0.5], ["Y", "2d", 0, 0.5, 0.5], ["S", "4i", 0.2632, 0, 0.7411], ["S", "8j", 0.2391, 0.3409, 0.7403]], "relaxed_in": "r²SCAN+rVV10", "starting_structure": "a calculated one from the Alexandria database"}, "ground_state": {"method": "r²SCAN+rVV10", "program": "dft", "energy_above_hull_meV_per_atom": 26, "magnetic_order": "none"}, "notes_on_the_results": {"notes": ["The plasma frequency is 2.90 eV at 12° from [101], 2.58 along b and 2.53 at 12° from [10−1], with a root mean square of 2.67. On their own k-mesh, these sums have 0.21 states per eV and atom at the Fermi level.", "The resistivity times λ is 35.1 × 10⁻¹⁶ Ω m² at 14° from [101], 44.7 along b and 45.1 at 14° from [10−1], with a harmonic mean of 41.1.", "The remaining notes are on the crystal's structure and ground state.", "The ground state's Fermi level lies about 0.7 eV above a gap of about 2.6 eV, with 1 electron between them for every 12 atoms."]}, "run_times": {"this_property": ["r²SCAN+rVV10 single point with band energies, 3 runs (12 atoms, 160 k-points): from 12 s (bands at 88 k-points) to 20 s (bands at 320 k-points) on 16 vCPUs (AMD EPYC), summing to 48 s.", "BoltzTraP2, band interpolation and Boltzmann transport, 2 runs (12 atoms, 3 bands): 3 s (205 irreducible k-points) and 4 s (88 irreducible k-points) on 4 vCPUs (AMD EPYC).", "Together these used 13 vCPU-minutes."]}}